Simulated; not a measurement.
{"formula": "Ag4MnCl6F", "space_group": "F-43m", "property": "electric field gradients and quadrupole couplings", "method": {"name": "r²SCAN+U+rVV10 (U = 1.7 eV on Mn)", "program": "dft", "known_error": "In our tests on 74 crystals, none a known magnet or with a U, 83 quadrupole couplings lay typically 10% from the measured ones, but small ones can be far off, and in four salts with nearly degenerate d orbitals Fe's Mössbauer splittings were mostly 1.6 to 3 times too large."}, "notes": ["The gradients are for atoms at rest. Vzz is the tensor's principal value of largest size. A coupling is the size of eQVzz/h, for the isotope's tabulated quadrupole moment Q (Stone, IAEA, INDC(NDS)-0833, 2021).", "The gradients are those of the magnetic state, whose order, uneven filling of the orbitals or slight distortion can give a site a gradient or an asymmetry that the structure's symmetry forbids. Where it makes a site's atoms differ, the largest is given. An NQR line leaves out the hyperfine field of that order, which would split it.", "The remaining notes are on the crystal's structure and ground state.", "r²SCAN+U+rVV10 can choose the wrong magnetic order, or give one to a crystal that really has none."], "caution": "Some of these results are doubtful; see the notes after them.", "structure": {"cell": {"a": 10.841}, "sites": [["Ag", "16e", 0.3725, 0.3725, 0.3725], ["Mn", "4a", 0, 0, 0], ["Cl", "24f", 0.2267, 0, 0], ["F", "4c", 0.25, 0.25, 0.25]], "relaxed_in": "r²SCAN+U+rVV10 (U = 1.7 eV on Mn)", "starting_structure": "a calculated one, made by putting other elements into a structure from the Materials Project or the Crystallography Open Database and relaxing it with the learned potential PET-OMat"}, "values": {"sites": {"Ag": {"Vzz_1e21_V_per_m2": 2.62, "asymmetry": 0.0}, "Mn": {"Vzz_1e21_V_per_m2": 0.0}, "Cl": {"Vzz_1e21_V_per_m2": -13.1, "asymmetry": 0.8, "Vzz_axis": "along ⟨110⟩", "isotope": "35Cl", "quadrupole_coupling_size_MHz": 25.9, "highest_NQR_line_MHz": 14.3}, "F": {"Vzz_1e21_V_per_m2": 0.0}}}, "ground_state": {"method": "r²SCAN+U+rVV10", "program": "dft", "energy_above_hull_meV_per_atom": 193, "magnetic_order": "ferromagnetic"}, "notes_on_the_results": {"notes": ["By Löwdin's projections, Cl's p orbital along the axis of Vzz holds 1.97 electrons, and the two across it 1.80 each on average. These counts move charge from anions to cations, so they compare only between sites with like neighbours, and to about 0.03 electron. In our tests an imbalance of under 0.2 electron followed the gradient poorly.", "At Ag, a coarser mesh of k-points may change the gradient by up to a quarter, or by 0.04 × 10²¹ V/m² where it is small.", "Where the asymmetry is near 1, Vzz's sign and axis say little.", "The remaining notes are on the crystal's structure and ground state.", "The Mn ions lie on a symmetry axis and, by a rough count from the net moment, may have their d level partly filled. Uniform strains that split it led to no clearly lower state, but no run started from a Jahn–Teller distortion that alternates from ion to ion. So r²SCAN+U+rVV10 could have missed a gap that needs such a distortion, or an order of the orbitals or charges.", "The electrons with a U may settle in several states, and this is the lowest that a search found in this cell.", "The ground state's Fermi level lies about 0.2 eV below a gap of about 2.2 eV, with 1 hole between them for every 12 atoms.", "The crystal comes out as a metal with its U, which suits insulators: a U favours moments, and an order of charges or orbitals that would open a gap can be missed."]}, "run_times": {"this_property": ["r²SCAN+U+rVV10 single point with electric field gradients, 2 runs (12 atoms, spin-polarised): 37 s (7×7×7 k-mesh) and 47 s (9×9×9 k-mesh) on 16 vCPUs (Intel Xeon).", "r²SCAN+U+rVV10 single point (12 atoms, 8×8×8 k-mesh, spin-polarised): 54 s on 16 vCPUs (Intel Xeon).", "Together these used 37 vCPU-minutes."]}}